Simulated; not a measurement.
{"conductor": "Mo (bcc)", "space_group": "Im-3m (229)", "shape": "a free-standing (100) film", "atoms_in_the_bare_cut's_repeat": "Mo9", "nominal_thickness_nm_at_r²SCAN's_lattice": 1.42, "series": ["The (100) films of Mo (bcc)"], "about": "The ballistic conductance counts the channels that are open along the current, with the atoms at rest. It's the most that this perfect periodic structure could pass, with ideal contacts, and isn't a resistivity: a real line conducts far less once it's longer than a mean free path, and roughness can scatter its surface's states most.", "method": "Plane-wave PAW DFT in VASP, in r²SCAN, PBEsol, RPBE and PBEsol+SOC, at 450 eV, with the datasets Mo_pv, about 15 Å of vacuum and no dipole correction. The structure is r²SCAN's, and in PBEsol and RPBE it's scaled evenly to that method's own bulk volume, without being relaxed again. PBEsol+SOC adds spin–orbit coupling to PBEsol's converged potential, without further self-consistency. The self-consistent run, which gives the work function, has a Gaussian smearing of 0.06 eV, and k-points that span 60 Å or more. In its fixed potential we took the bands and their slopes at 976 k-points in r²SCAN, on a mesh that is 3 times as fine near the Fermi level. Our own script then continued each level linearly across its cell of that mesh, found the chemical potential at 300 K, and averaged the number of open channels over the electrons' energies. The bulk's values are calculated likewise, along the same direction. The nominal thickness is that of a layer that holds the conductor's atoms at the bulk's mean volume for an atom. The excess energy is at 0 K, over as much of the bulk crystal as its atoms make. 1 fΩ m² is 10⁻¹⁵ Ω m², and one quantum is 77.5 µS.", "structure_found_by": "It's a flat cut through the crystal. It keeps r²SCAN's bulk lattice along its plane, in the shortest repeat. PBEsol relaxed all its atoms, both as cut and from a shaken start with no symmetry. The shaken one ended no lower, to within 5 meV, so r²SCAN then relaxed the other. Longer repeats and other packings weren't searched, so it needn't be the lowest form, and a real film might reconstruct or break up. r²SCAN's relaxation has 0.1 eV of smearing, and k-points that span 40 Å or more. With those it also tried a start with parallel moments and one with mixed signs. No moment of 0.1 μB stayed that lowers the cell by 3 meV, so the final runs start with no spin.", "tests": "Our sums gave free electrons' exact conductance within 1% in one, two and three dimensions, but they can miscount at a node or a small gap, usually upwards, unless the mesh there is very fine. Several metals' bulk conductances are within about 1% of those that a second code, our DFT code, gave by another method, and CoSi's and CuAl2's within 3%. A finer mesh moved most tested bulks' by at most about 1%. In seven films, of Cu, Ru, Mo, NiAl, MoP, CoSi and NbAs, a cutoff of 600 eV, 5 Å more vacuum, denser k-points or a finer mesh for the bands moved r²SCAN's conductance by at most 1.1%, its excess energy by 0.4% and its work function by 0.03 eV (0.7%). ", "lab_check": "The conductance hasn't been checked against measurements. The work functions missed our check, on 24 clean faces of ten elements, in films of 1.5 nm or more, against Derry, Kern and Worth's recommended values (as arXiv:1902.07811 quotes them). On average r²SCAN's were 0.28 eV (5.9%) off, PBEsol's 0.20 eV (4.2%) and RPBE's 0.41 eV (8.7%), mostly too low, where our mark was 5%. Their changes between faces were 38 to 43% off, against a mark of 35%, though about 89% had the right sign.", "results": {"r²SCAN": {"ballistic_conductance_along": {"[001]": {"in_quanta_of_2e2_over_h_per_nm_of_width": 18.0, "per_area_of_the_cross_section_per_fOhm_m2": 0.984, "the_bulk's_per_fOhm_m2": 1.23, "over_the_bulk's": 0.799, "quanta_with_the_chemical_potential_shifted_by_eV": {"-0.2": 15.1, "-0.1": 15.7, "+0.1": 18.6, "+0.2": 17.8}, "conductivity_over_the_bulk's_if_all_states_had_one_lifetime": 0.438}, "[011]": {"in_quanta_of_2e2_over_h_per_nm_of_width": 17.9, "per_area_of_the_cross_section_per_fOhm_m2": 0.978, "the_bulk's_per_fOhm_m2": 1.15, "over_the_bulk's": 0.85, "quanta_with_the_chemical_potential_shifted_by_eV": {"-0.2": 15.8, "-0.1": 16.0, "+0.1": 18.4, "+0.2": 17.8}, "conductivity_over_the_bulk's_if_all_states_had_one_lifetime": 0.438}}, "density_of_states_at_the_chemical_potential_per_eV_and_atom_of_the_conductor": 0.87, "the_bulk's_density_of_states": 0.543, "work_function_eV": 3.79, "excess_energy_eV_per_atom": 0.488, "excess_energy_per_nominal_surface_J_m2": 3.54}, "PBEsol": {"lengths_scaled_by": 0.992, "ballistic_conductance_along": {"[001]": {"in_quanta_of_2e2_over_h_per_nm_of_width": 18.3, "per_area_of_the_cross_section_per_fOhm_m2": 1.0, "the_bulk's_per_fOhm_m2": 1.31, "over_the_bulk's": 0.766, "quanta_with_the_chemical_potential_shifted_by_eV": {"-0.2": 15.9, "-0.1": 16.0, "+0.1": 19.1, "+0.2": 18.0}, "conductivity_over_the_bulk's_if_all_states_had_one_lifetime": 0.432}, "[011]": {"in_quanta_of_2e2_over_h_per_nm_of_width": 18.5, "per_area_of_the_cross_section_per_fOhm_m2": 1.02, "the_bulk's_per_fOhm_m2": 1.23, "over_the_bulk's": 0.823, "quanta_with_the_chemical_potential_shifted_by_eV": {"-0.2": 16.8, "-0.1": 16.7, "+0.1": 19.2, "+0.2": 18.3}, "conductivity_over_the_bulk's_if_all_states_had_one_lifetime": 0.432}}, "density_of_states_at_the_chemical_potential_per_eV_and_atom_of_the_conductor": 0.896, "the_bulk's_density_of_states": 0.584, "work_function_eV": 4.0, "excess_energy_eV_per_atom": 0.49, "excess_energy_per_nominal_surface_J_m2": 3.61}, "RPBE": {"lengths_scaled_by": 1.0062, "ballistic_conductance_along": {"[001]": {"in_quanta_of_2e2_over_h_per_nm_of_width": 17.7, "per_area_of_the_cross_section_per_fOhm_m2": 0.961, "the_bulk's_per_fOhm_m2": 1.25, "over_the_bulk's": 0.771, "quanta_with_the_chemical_potential_shifted_by_eV": {"-0.2": 15.1, "-0.1": 15.6, "+0.1": 18.5, "+0.2": 17.4}, "conductivity_over_the_bulk's_if_all_states_had_one_lifetime": 0.428}, "[011]": {"in_quanta_of_2e2_over_h_per_nm_of_width": 17.8, "per_area_of_the_cross_section_per_fOhm_m2": 0.967, "the_bulk's_per_fOhm_m2": 1.17, "over_the_bulk's": 0.828, "quanta_with_the_chemical_potential_shifted_by_eV": {"-0.2": 15.9, "-0.1": 16.2, "+0.1": 18.4, "+0.2": 17.6}, "conductivity_over_the_bulk's_if_all_states_had_one_lifetime": 0.428}}, "density_of_states_at_the_chemical_potential_per_eV_and_atom_of_the_conductor": 0.939, "the_bulk's_density_of_states": 0.602, "work_function_eV": 3.69, "excess_energy_eV_per_atom": 0.427, "excess_energy_per_nominal_surface_J_m2": 3.06}, "PBEsol+SOC": {"lengths_scaled_by": 0.992, "ballistic_conductance_along": {"[001]": {"in_quanta_of_2e2_over_h_per_nm_of_width": 16.9, "per_area_of_the_cross_section_per_fOhm_m2": 0.93, "the_bulk's_per_fOhm_m2": 1.3, "over_the_bulk's": 0.718, "quanta_with_the_chemical_potential_shifted_by_eV": {"-0.2": 14.7, "-0.1": 14.9, "+0.1": 18.4, "+0.2": 17.6}, "conductivity_over_the_bulk's_if_all_states_had_one_lifetime": 0.389}, "[011]": {"in_quanta_of_2e2_over_h_per_nm_of_width": 17.1, "per_area_of_the_cross_section_per_fOhm_m2": 0.941, "the_bulk's_per_fOhm_m2": 1.22, "over_the_bulk's": 0.77, "quanta_with_the_chemical_potential_shifted_by_eV": {"-0.2": 15.4, "-0.1": 15.3, "+0.1": 18.2, "+0.2": 17.8}, "conductivity_over_the_bulk's_if_all_states_had_one_lifetime": 0.389}}, "density_of_states_at_the_chemical_potential_per_eV_and_atom_of_the_conductor": 0.906, "the_bulk's_density_of_states": 0.583}}, "agreement_on_the_conductance_per_area": {"[001]": {"range_across_methods_as_percent_of_their_mean": 8, "it_is": "below the bulk's in every method"}, "[011]": {"range_across_methods_as_percent_of_their_mean": 8, "it_is": "below the bulk's in every method"}}, "inside_the_film": {"about": "In r²SCAN. The shares of the conductance along [001] weigh each state by its projections on the atoms' spheres, which favour d orbitals.", "layers": 9, "spacings_of_the_top_layers_in_the_bulk_and_here_A": [[1.577, 1.375], [1.577, 1.626], [1.577, 1.567]], "percent_of_the_conductance_by_layer_from_the_top": [["Mo", 23.5], ["Mo", 5.9], ["Mo", 10.5], ["Mo", 6.0], ["Mo", 8.3], ["Mo", 6.0], ["Mo", 10.5], ["Mo", 5.9], ["Mo", 23.5]]}, "structure_in_r²SCAN": {"repeat_A": [[3.1541, 0.0, 0.0], [0.0, 3.1541, 0.0]], "currents'_directions": {"[001]": [1.0, 0.0, 0.0], "[011]": [0.707, -0.707, 0.0]}, "atoms_A": [["Mo", 0.0, 0.0, 7.659], ["Mo", 1.577, 1.577, 9.034], ["Mo", 0.0, 0.0, 10.66], ["Mo", 1.577, 1.577, 12.227], ["Mo", 0.0, 0.0, 13.8], ["Mo", 1.577, 1.577, 15.373], ["Mo", 0.0, 0.0, 16.94], ["Mo", 1.577, 1.577, 18.566], ["Mo", 0.0, 0.0, 19.941]]}, "run_times": ["r²SCAN relaxation of a bulk crystal, in VASP, 2 runs (1 atoms): 13 to 24 s each on 16 vCPUs (AMD EPYC).", "r²SCAN bands of a bulk crystal, in VASP (1 atoms): 185 s on 16 vCPUs (AMD EPYC).", "PBEsol relaxation of a bulk crystal, in VASP, 2 runs (1 atoms): 6 to 12 s each on 16 vCPUs (AMD EPYC).", "PBEsol bands of a bulk crystal, in VASP (1 atoms): 104 s on 16 vCPUs (AMD EPYC).", "RPBE relaxation of a bulk crystal, in VASP, 2 runs (1 atoms): 9 to 10 s each on 16 vCPUs (AMD EPYC).", "RPBE bands of a bulk crystal, in VASP (1 atoms): 79 s on 16 vCPUs (AMD EPYC).", "PBEsol bands with spin–orbit coupling of a bulk crystal, in VASP (1 atoms): 336 s on 16 vCPUs (AMD EPYC).", "PBEsol relaxation of a film, in VASP, 2 runs (9 atoms): 95 to 520 s each on 16 vCPUs (AMD EPYC).", "r²SCAN relaxation of a film, in VASP (9 atoms): 499 s on 16 vCPUs (Intel Xeon).", "r²SCAN single point of a film, in VASP, 2 runs (9 atoms): 897 to 1,117 s each on 16 vCPUs (AMD EPYC).", "r²SCAN bands of a film, in VASP (9 atoms): 4,573 s on 16 vCPUs (AMD EPYC).", "r²SCAN single point of a bulk crystal, in VASP (1 atoms): 25 s on 16 vCPUs (Intel Xeon).", "PBEsol bands of a film, in VASP (9 atoms): 1,549 s on 16 vCPUs (AMD EPYC).", "PBEsol single point of a bulk crystal, in VASP (1 atoms): 27 s on 16 vCPUs (Intel Xeon).", "RPBE bands of a film, in VASP (9 atoms): 1,878 s on 16 vCPUs (AMD EPYC).", "RPBE single point of a bulk crystal, in VASP (1 atoms): 15 s on 16 vCPUs (AMD EPYC).", "PBEsol bands with spin–orbit coupling of a film, in VASP (9 atoms): 12,688 s on 16 vCPUs (AMD EPYC)."]}